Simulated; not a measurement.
{"formula": "Sr3CaCu", "space_group": "Pm-3m", "property": "relaxed structure and formation energy", "method": {"name": "r²SCAN", "program": "dft", "known_error": "On alloys and other crystals with few anions or none in our tests, it missed measured formation enthalpies by 0.05 eV per atom and volumes by 1.5% on average. Its competing phases and elements may have used any of our builds. Put on one zero, their energies agreed within 0.13 meV per atom in nine of ten, but about one magnetic run in fifty ended in another state."}, "notes": ["A learned potential took the relaxation's first steps, and DFT finished it. No distortion of lower symmetry was looked for, except any that an order of spins or orbitals brings, so the crystal may be unstable against one.", "The hull is built from a list of measured and predicted phases of these elements, in the same method. Most of those were relaxed by a learned potential and then loosely by DFT, which in a few left the potential's cell as it was.", "In our tests the cohesive energies of 22 transition metals missed by 0.4 eV per atom on average, and a compound carries its elements' errors in proportion.", "The states at the Fermi level are averaged over about 0.1 eV.", "The formation energy is relative to fcc Sr (ferromagnetic in r²SCAN, unlike the real metal; the moments lower that metal by about 8 meV per Sr atom), fcc Ca and fcc Cu.", "Our list of phases has no other structure of this formula, so none was compared."], "caution": "Some of these results are doubtful; see the notes after them.", "structure": {"cell": {"a": 6.086}, "sites": [["Sr", "3c", 0, 0.5, 0.5], ["Ca", "1a", 0, 0, 0], ["Cu", "1b", 0.5, 0.5, 0.5]], "relaxed_in": "r²SCAN", "before_relaxation": {"source": "a calculated one from the Alexandria database", "space_group": "Pm-3m", "cell": {"a": 6.064}, "sites": [["Sr", "3c", 0, 0.5, 0.5], ["Ca", "1a", 0, 0, 0], ["Cu", "1b", 0.5, 0.5, 0.5]]}}, "values": {"formation_energy_eV_per_atom": 0.038, "energy_above_hull_meV_per_atom": 81, "cohesive_energy_eV_per_atom": 2.23, "band_gap_eV": 0.0, "states_at_fermi_level_per_eV_per_atom": 0.73, "unenhanced_sommerfeld_coefficient_mJ_per_K2_per_mol_of_atoms": 1.71, "density_g_per_cm3": 2.7, "volume_Å3_per_atom": 45.08, "magnetic_order": "ferromagnetic", "kind_of_order_is_decided_in_this_method": true, "net_moment_μB_per_formula_unit": 0.23, "dimensions_of_bonding": 3, "is_polar": false, "nearest_neighbours_Å": {"Sr–Cu": 3.04, "Sr–Ca": 4.3}, "neighbours": {"Sr": "2 Cu at 3.04 Å (180° apart), 8 Sr at 4.30 Å and 4 Ca at 4.30 Å", "Ca": "12 Sr at 4.30 Å [cuboctahedron]", "Cu": "6 Sr at 3.04 Å [octahedron]"}, "lowest_mixture_of_other_formulas": [{"formula": "Sr", "share_of_atoms": 0.6}, {"formula": "CaCu", "space_group": "P2_1/m", "share_of_atoms": 0.4, "formation_energy_eV_per_atom": -0.108, "structure_is_from": "the Materials Project"}], "energy_above_that_mixture_meV_per_atom": 81}, "notes_on_the_results": {"notes": ["DFT often gives a metal weak moments that the real one lacks, so this one's may not be real."]}, "run_times": {"relaxation_and_ground_state": ["The learned potential PET-MAD, first guess at the structure, which DFT may not use (5 atoms): 12 s on 4 vCPUs (Intel Xeon).", "r²SCAN single point, 6 runs: from 5 s (5 atoms, 128 k-points, light settings) to 35 s (10 atoms, 64 k-points, spin-polarised, light settings) on 4 vCPUs, summing to 98 s.", "r²SCAN relaxation, 2 runs (5 atoms, 4 steps): 13 s (500 k-points) and 43 s (256 k-points, spin-polarised) on 4 vCPUs.", "r²SCAN relaxation (5 atoms, 500 k-points, spin-polarised, 4 steps): 15 s on 16 vCPUs (Intel Xeon).", "r²SCAN single point with band energies (5 atoms, 500 k-points, bands at 72 k-points, spin-polarised): 14 s on 16 vCPUs (Intel Xeon).", "Together these used 19 vCPU-minutes."]}}